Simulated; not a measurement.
{"formula": "RbCdAsO4", "space_group": "P2_1/m", "property": "Bader charges", "method": {"name": "r²SCAN, with Bader's analysis of the density", "program": "our DFT code", "known_error": "In our tests on over 100 crystals, our DFT code's and VASP's mean charges of an element differed by 0.01 e in the median, and by about 0.3 e at most, in perchlorates, where our DFT code's match a calculation with all the electrons."}, "notes": ["A Bader charge is not an oxidation state: in a salt it's usually smaller, and in an alloy it also counts how the atoms share the space.", "Our own script averages the atoms' charges, and gives any maximum of the density on a bond between two like atoms of a non-metal or metalloid to those atoms.", "The remaining notes are on the crystal's structure and ground state.", "The gap in r²SCAN is typically 20 to 30% too narrow, by our tests."], "caution": "The crystal's structure or ground state is in some doubt; see the notes after the results.", "values": {"mean_charges_e": {"Rb": 0.89, "Cd": 1.35, "As": 2.74, "O": -1.25}, "mean_basin_volumes_Å3": {"Rb": 26.9, "Cd": 15.2, "As": 7.6, "O": 16.6}}, "structure": {"cell": {"a": 5.687, "b": 5.871, "c": 7.439, "beta": 107.14}, "sites": [["Rb", "2e", 0.2072, 0.25, 0.4386], ["Cd", "2e", 0.2973, 0.25, 0.9616], ["As", "2e", 0.7531, 0.25, 0.8453], ["O", "2e", 0.926, 0.25, 0.6958], ["O", "2e", 0.9501, 0.25, 0.0639], ["O", "4f", 0.4483, 0.5262, 0.1859]], "relaxed_in": "r²SCAN", "starting_structure": "a calculated one from the Alexandria database"}, "ground_state": {"method": "r²SCAN", "program": "our DFT code", "energy_above_hull_meV_per_atom": 26, "magnetic_order": "none"}, "notes_on_the_results": {"notes": ["The basins leave out 2% of the cell, where the density is under 0.001 electrons per bohr³.", "The remaining notes are on the crystal's structure and ground state.", "The crystal lies 26 meV per atom above another structure of this formula, one built by analogy with a form of RbNiAsO₄, in space group R-3."]}, "run_times": {"this_property": ["Our DFT code, r²SCAN single point with Bader charges (14 atoms, 160 k-points): 26 s on 4 vCPUs (Intel Xeon)."]}}